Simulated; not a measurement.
{"formula": "MgGa2SiN4", "space_group": "I-42m", "property": "point defect", "of": {"defect": "Li on Mg's site"}, "method": {"name": "r²SCAN supercell at one k-point, searched from several starting structures in PBEsol, corrected for its size, and set against HSE06's band edges", "program": "VASP 6.6.1, with our DFT code for the band edges and the permittivity, and pydefect 0.10.1 for the correction", "known_error": "Twenty-four acceptors' levels were 0.26 eV from measured ones on average, and mostly too deep, and localised holes were up to 0.8 eV too deep; formation energies were 0.5 eV off for Schottky and Frenkel pairs, nearly all in halides, and a like calculation of neutral oxygen vacancies was 0.8 eV off."}, "notes": ["Charges from +1 to −1 were calculated, in a supercell of 80 atoms whose images lie 9.6 Å apart. There, at one mean-value k-point, away from Γ, VASP relaxed eight defect structures with PBEsol, and then, with r²SCAN, the best at each charge that the defect held. A relaxation stops, often at its first step in the second functional, once it is predicted to gain under 4 meV more in the first or 8 meV in the second, and that gain is counted. One that runs out of steps may have up to 50 meV left. The size correction (after Kumagai and Oba) uses a static permittivity of 8.8 to 9.5 by axis.", "The remaining notes are on the crystal's structure and ground state.", "The gap in r²SCAN is typically 20 to 30% too narrow, by our tests."], "caution": "Some of these results are doubtful; see the notes after them.", "values": {"host_band_gap_eV": 4.19, "stable_charges": [0, -1], "further_charges_may_be_stable": true, "transition_levels": [{"charges": "0/-1", "above_valence_band_eV": 1.04, "below_conduction_band_eV": 3.15, "kind": "hole localised at the defect"}], "formation_energy_with_fermi_level_at_valence_band_top_eV": {"0": 2.01, "-1": 3.06}, "formation_energy_with_fermi_level_in_mid_gap_eV": 0.96, "growth_for_these_energies": {"favours_the_defect": "most", "chemical_potentials_from_elements_at_0_K_eV": {"Li": -0.74, "Mg": -1.36}, "in_equilibrium_with": ["the phases into which the crystal would decompose, in its place", "N₂ gas at 1000 K and 1 bar", "solid MgSiN₂ from the Materials Project", "solid Li₂SiN₂ from our own calculations", "solid LiSi₂N₃ from the Materials Project"]}, "unpaired_electrons": {"0": 1, "-1": 0}, "capture_of_a_carrier": {"charge_before": 0, "captures": "electron", "zero_phonon_line_eV": 3.15, "relaxation_energy_eV": 0.77, "mean_phonon_energy_meV": 69, "huang_rhys_factor": 11.2, "classical_barrier_to_nonradiative_capture_eV": 1.82, "emission_peak_if_radiative_eV": 2.37, "emission_width_at_300_K_eV": 0.58}}, "structure": {"cell": {"a": 4.538, "c": 8.505}, "sites": [["Mg", "2a", 0, 0, 0], ["Ga", "4d", 0, 0.5, 0.25], ["Si", "2b", 0, 0, 0.5], ["N", "8i", 0.2211, 0.2211, 0.3793]], "relaxed_in": "r²SCAN", "starting_structure": "a calculated one from the Alexandria database"}, "ground_state": {"method": "r²SCAN", "program": "our DFT code", "energy_above_hull_meV_per_atom": 29, "magnetic_order": "none"}, "notes_on_the_results": {"notes": ["Aligned by the mean electrostatic potential, HSE06's valence-band top lies 0.64 eV below r²SCAN's, and its conduction-band bottom 0.23 eV above r²SCAN's, whose gap is 3.32 eV with the supercell's settings. Unless it is said below, a deep level stays put while those edges move, so its depth changes by that edge's shift.", "At the level (0/−1) the hole is localised on a single N (one with 2 Ga, 1 Li and 1 Si neighbours). Its energy is taken from the orbital that it empties, in the distorted cell with that orbital filled, since r²SCAN would spread it out, and moves with the valence-band top from r²SCAN to HSE06. It isn't known whether the defect can turn positive, since no starting structure put a second hole into the first one's distortion.", "At a charge of −1, it has 4 N at 2.04 to 2.07 Å, where Mg had 4 N at 2.06 Å. At a charge of 0 the defect has the localised hole. 59% of its orbital is on one N, with 15% on another N nearby. The first N's bond to Si, of 1.73 Å, lengthens by 0.04 Å, its 2 bonds to Ga, of 1.93 Å, lengthen by 0.05 Å, and its bond to Li, of 2.05 Å, lengthens by 0.33 Å. The N moves 0.19 Å relative to those neighbours.", "These energies put the crystal 29 meV per atom above its competing phases of other formulas, which is within the functional's error, so it is taken as level with them, which narrows the chemical potentials' range or fixes them.", "At a charge of 0 the defect can capture an electron from the conduction-band bottom, which frees 3.15 eV. The atoms then move, by 1.5 amu^½ Å in mass-weighted distance, and give 0.77 eV to phonons, so the emission peaks at 2.37 eV. Of that relaxation, 0.20 eV is the correction for the cell's size, mostly for the ions' polarisation beyond it. The motion and its forces are only those within the cell. By the forces that set off that motion, the phonons' mean energy is 69 meV, and so the Huang–Rhys factor is 11. That makes the band 0.54 eV wide at half its height in the cold, and 0.58 eV at 300 K. The two states' parabolas cross 1.8 eV up, which is the classical barrier to capture without light. Any error in HSE06's gap passes into these energies. Stiff modes rule the phonons' mean energy, so the Huang–Rhys factor is a lower bound. In our tests in GaN, this method's emission peaks were 0.15 to 0.9 eV too low.", "N₂ is taken as no richer than at 1000 K and 1 bar, and all else is at 0 K. With the Fermi level less than 1.14 eV below the conduction-band bottom its energy is below zero, so it would form until it had pushed the Fermi level back.", "Only the nearest neighbours are listed, so longer bonds may be left out. HSE06 often makes so wide a gap too narrow, by a few tenths of an eV or, in the widest, by over 2 eV, so levels may lie further from one edge or both than is given, and one just inside the true gap may be missed. The edges' error also passes into the formation energies of charged states, and of those with a shallow or localised carrier."]}, "run_times": {"this_property": ["Our DFT code, r²SCAN single point (8 atoms, 5×5×5 k-mesh): 7 s on 4 vCPUs (AMD EPYC).", "Our DFT code, HSE06 single point with band energies (8 atoms, 75 k-points, bands at 3 k-points): 24 s on 16 vCPUs (AMD EPYC).", "Our DFT code, r²SCAN single point with band energies (8 atoms, 245 k-points, bands at 4 k-points): 8 s on 4 vCPUs (AMD EPYC).", "Our DFT code, r²SCAN DFPT Γ-point phonons, permittivity and Born charges with their ground state (8 atoms, 5×5×5 k-mesh, further k-points of its own for the field's response): 4 s on one H100 GPU.", "pydefect, finite-size charge corrections, 12 runs: 2 to 4 s each on 4 vCPUs, summing to 30 s.", "Its runs, timed or not, include those on the perfect crystal, and any on an element, but not those behind its hull of competing phases."]}}